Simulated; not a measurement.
{"formula": "Sb2I2F11", "space_group": "C2", "property": "Mössbauer parameters", "of": {"nucleus": "121Sb"}, "method": {"name": "r²SCAN+rVV10", "program": "dft", "known_error": "In our tests its isomer shifts missed 16 measured ones by 0.5 mm/s on average, and its quadrupole couplings missed 83 measured ones of various elements, three of them Sb's, by 10% in the median."}, "notes": ["The parameters are for atoms at rest. Velocities are for the γ ray of 37.13 keV. The coupling is eQVzz, for the ground level's tabulated quadrupole moment Q of −543 mb (Stone, IAEA, INDC(NDS)-0833, 2021).", "The isomer shift is against InSb, from the density at the nucleus by a straight line that is fitted to the measured shifts of 16 sites. In our tests that line put InSb itself at +0.47 mm/s, and not at zero. How well it ranks similar crystals hasn't been tested.", "Spin–orbit coupling is left out, which can move the gradients at and beside Sb and I. In our tests it moved some heavy elements' by next to nothing, and Bi's in Bi₂Se₃ by over half."], "caution": "The crystal's structure or ground state is in some doubt; see the notes after the results.", "structure": {"cell": {"a": 13.114, "b": 8.446, "c": 4.913, "beta": 108.94}, "sites": [["Sb", "4c", 0.1514, 0, 0.9808], ["I", "4c", 0.0639, 0.492, 0.3411], ["F", "2a", 0, 0.0375, 0], ["F", "4c", 0.0945, 0.8181, 0.7692], ["F", "4c", 0.1082, 0.1258, 0.6507], ["F", "4c", 0.1833, 0.8779, 0.317], ["F", "4c", 0.19, 0.1818, 0.2078], ["F", "4c", 0.2059, 0.4803, 0.0308]], "relaxed_in": "r²SCAN+rVV10", "starting_structure": "a calculated one from the Materials Project"}, "values": {"sites": {"Sb": {"isomer_shift_mm_per_s": 9.55, "quadrupole_coupling_mm_per_s": -8.07, "Vzz_1e21_V_per_m2": 18.4, "asymmetry": 0.05, "Vzz_axis": "towards a neighbouring F"}}}, "ground_state": {"method": "r²SCAN+rVV10", "program": "dft", "energy_above_hull_meV_per_atom": 6, "magnetic_order": "none"}, "notes_on_the_results": {"notes": ["By Löwdin's projections, Sb's valence shell holds 0.88 s and 1.45 p electrons, of which the p orbital along the axis of Vzz holds 0.48 electrons, and the two across it 0.48 each on average. These counts move charge from anions to cations, so they compare only between sites with like neighbours, and to about 0.03 electron. In our tests an imbalance of under 0.2 electron followed the gradient poorly. In a few test crystals an s electron was worth about −19 mm/s of shift, and a p electron +1.", "The remaining notes are on the crystal's structure and ground state.", "In our runs, under 1% of the halogen-rich crystals that began from a measured structure were metals without moments. So the real crystal may distort, split its valences or take moments, and have a gap, though HSE06 seldom opened one in such a metal's own structure."]}, "run_times": {"this_property": ["r²SCAN+rVV10 single point with electric field gradients, 2 runs (15 atoms): 30 s (360 k-points) and 43 s (768 k-points) on 16 vCPUs (AMD EPYC).", "r²SCAN+rVV10 single point (15 atoms, 360 k-points): 33 s on 16 vCPUs (AMD EPYC).", "Together these used 28 vCPU-minutes."]}}